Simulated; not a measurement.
{"formula": "ScVRu2", "space_group": "P4/mmm", "property": "relaxed structure and formation energy", "method": {"name": "r²SCAN", "program": "dft", "known_error": "On alloys and other crystals with few anions or none in our tests, it missed measured formation enthalpies by 0.05 eV per atom and volumes by 1.5% on average. Its competing phases and elements may have used any of our builds. Put on one zero, their energies agreed within 0.13 meV per atom in nine of ten, but about one magnetic run in fifty ended in another state."}, "notes": ["A learned potential took the relaxation's first steps, and DFT finished it. No distortion of lower symmetry was looked for, except any that an order of spins or orbitals brings, so the crystal may be unstable against one.", "The hull is built from a list of measured and predicted phases of these elements, in the same method. Most of those were relaxed by a learned potential and then loosely by DFT, which in a few left the potential's cell as it was.", "In our tests the cohesive energies of 22 transition metals missed by 0.4 eV per atom on average, and a compound carries its elements' errors in proportion.", "The states at the Fermi level are averaged over about 0.1 eV.", "The formation energy is relative to hcp Sc (ferromagnetic in r²SCAN, unlike the real metal; the moments lower that metal by about 40 meV per Sc atom), bcc V and hcp Ru."], "values": {"formation_energy_eV_per_atom": -0.475, "energy_above_hull_meV_per_atom": 47, "cohesive_energy_eV_per_atom": 5.8, "band_gap_eV": 0.0, "states_at_fermi_level_per_eV_per_atom": 0.42, "unenhanced_sommerfeld_coefficient_mJ_per_K2_per_mol_of_atoms": 0.98, "density_g_per_cm3": 8.45, "volume_Å3_per_atom": 14.65, "magnetic_order": "none", "dimensions_of_bonding": 3, "is_polar": false, "nearest_neighbours_Å": {"Sc–Ru": 2.67, "V–Ru": 2.67}, "neighbours": {"Sc": "8 Ru at 2.67 Å, 2 Sc at 3.08 Å and 4 V at 3.09 Å", "V": "8 Ru at 2.67 Å, 2 V at 3.08 Å and 4 Sc at 3.09 Å", "Ru": "4 Sc at 2.67 Å, 4 V at 2.67 Å and 6 Ru (2 at 3.08 and 4 at 3.09 Å)"}, "lowest_mixture_of_other_formulas": [{"formula": "ScV2Ru3", "space_group": "P4/mmm", "share_of_atoms": 0.5, "formation_energy_eV_per_atom": -0.443, "structure_is_from": "Alexandria"}, {"formula": "Sc2VRu3", "space_group": "Cmmm", "share_of_atoms": 0.5, "formation_energy_eV_per_atom": -0.554, "structure_is_from": "Alexandria"}], "energy_above_that_mixture_meV_per_atom": 24}, "structure": {"cell": {"a": 4.364, "c": 3.077}, "sites": [["Sc", "1a", 0, 0, 0], ["V", "1c", 0.5, 0.5, 0], ["Ru", "2e", 0, 0.5, 0.5]], "relaxed_in": "r²SCAN", "before_relaxation": {"source": "a calculated one from the Alexandria database", "space_group": "P4/mmm", "cell": {"a": 4.392, "c": 3.095}, "sites": [["Sc", "1a", 0, 0, 0], ["V", "1c", 0.5, 0.5, 0], ["Ru", "2e", 0, 0.5, 0.5]]}}, "notes_on_the_results": {"notes": ["The crystal lies 47 meV per atom above another structure of this formula, one from OQMD in space group P4/mmm too but with its atoms arranged differently. That structure has a formation energy of −0.522 eV per atom and 14.8 Å³ per atom, and is listed with 4 atoms in its primitive cell. On its own mesh of k-points, that structure's gap is zero in r²SCAN.", "This is the lowest state found from seven collinear starts. With the two compared states relaxed and with the full k-points, this state lies within 0.1 meV per V of parallel spins."]}, "run_times": {"relaxation_and_ground_state": ["The learned potential PET-OMat, first guess at the structure, which DFT may not use (4 atoms): 5 s on 4 vCPUs (AMD EPYC).", "r²SCAN single point, 9 runs: from 7 s (4 atoms, 144 k-points, spin-polarised) to 35 s (8 atoms, 256 k-points, spin-polarised, light settings) on 4 vCPUs (Intel Xeon), summing to 1.9 min.", "r²SCAN relaxation, 2 runs (4 atoms, 648 k-points, spin-polarised, 5 steps): 23 s each on 4 vCPUs (Intel Xeon).", "r²SCAN relaxation, 3 runs (4 atoms, 3,564 k-points, 5 steps): from 10 s to 33 s (spin-polarised) on 16 vCPUs (Intel Xeon), summing to 66 s.", "r²SCAN single point with band energies (4 atoms, 784 k-points, bands at 333 k-points): 9 s on 4 vCPUs (Intel Xeon).", "Together these used 29 vCPU-minutes."]}}